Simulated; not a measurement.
{"formula": "Ca2RhTaO6", "space_group": "P2_1/c", "property": "spin–orbit splittings at the band edges", "method": {"name": "r²SCAN with spin–orbit coupling", "program": "dft", "known_error": "In our tests on 11 semiconductors with no atom heavier than tellurium, r²SCAN's split-off energies were typically 5% under the measured ones (in Carrier and Wei, arXiv:cond-mat/0403409), while its gaps are usually too narrow, and its spin splittings have had only one test against measurement (Sakano et al., arXiv:1205.3005)."}, "notes": ["The bands, and so the gap, were made self-consistent with spin–orbit coupling, with no atom moved.", "The crystal has an inversion, which with time reversal keeps every level twofold, so no band's spins are split.", "Coordinates of k are in the reciprocal axes of the conventional cell.", "The remaining notes are on the crystal's structure and ground state.", "In our tests on compounds of Rh, Ir, Pd, Pt or Au with oxygen or a halogen, the gap in r²SCAN was typically 30 to 50% narrower than HSE06's, which may itself be too wide."], "structure": {"cell": {"a": 5.423, "b": 5.577, "c": 9.406, "beta": 124.59}, "sites": [["Ca", "4e", 0.2341, 0.0529, 0.7475], ["Rh", "2a", 0, 0, 0], ["Ta", "2d", 0.5, 0, 0.5], ["O", "4e", 0.1602, 0.1994, 0.4549], ["O", "4e", 0.2525, 0.7098, 0.45], ["O", "4e", 0.3466, 0.0283, 0.2535]], "relaxed_in": "r²SCAN", "starting_structure": "a calculated one from the Alexandria database"}, "values": {"r²SCAN_gap_without_the_coupling_eV": 1.57, "r²SCAN_gap_with_the_coupling_eV": 1.53, "valence_top_at": "near k = (0.5, 0.5, −0.42)", "conduction_bottom_at": "Γ", "valence_spin_splitting_meV": 0, "valence_spin_splitting_coefficient_α_eV_Å": 0, "conduction_spin_splitting_meV": 0, "conduction_spin_splitting_coefficient_α_eV_Å": 0}, "ground_state": {"method": "r²SCAN", "program": "dft", "energy_above_hull_meV_per_atom": 2, "magnetic_order": "none"}, "notes_on_the_results": {"notes": ["Without the coupling, the conduction edge at Γ has three levels within 181 meV. With it, the second pair of levels there lies 91 meV higher than the first, and the third 187 meV higher. The closest fit to one threefold level has a split-off energy of 41 meV. That doesn't count as a value, since unrelated levels can fit so small an energy by chance.", "Without the coupling, the valence edge isn't a threefold level that lies clear of the other bands, so it gets no split-off energy."]}, "run_times": {"this_property": ["r²SCAN+SOC single point with band energies (20 atoms, 36 k-points, with a search for the band edges over many further k-points): 17 s on 16 vCPUs (AMD EPYC)."]}}